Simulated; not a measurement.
{"formula": "Ga2SiS", "space_group": "I-42d", "property": "electric field gradients and quadrupole couplings", "method": {"name": "r²SCAN", "program": "dft", "known_error": "In our tests on 74 crystals, 83 quadrupole couplings of various elements lay typically 10% from the measured ones, and within 25% four times in five, though small ones can be far off."}, "notes": ["The gradients are for atoms at rest. Vzz is the tensor's principal value of largest size. A coupling is the size of eQVzz/h, for the isotope's tabulated quadrupole moment Q (Stone, IAEA, INDC(NDS)-0833, 2021).", "The remaining notes are on the crystal's structure and ground state.", "The gap in r²SCAN is typically 20 to 30% too narrow, by our tests."], "structure": {"cell": {"a": 5.536, "c": 11.236}, "sites": [["Ga", "8d", 0.2392, 0.25, 0.125], ["Si", "4a", 0, 0, 0], ["S", "4b", 0, 0, 0.5]], "relaxed_in": "r²SCAN", "starting_structure": "a calculated one from the Alexandria database"}, "values": {"sites": {"Ga": {"Vzz_1e21_V_per_m2": -16.1, "asymmetry": 0.42, "Vzz_axis": "at 34° to its shortest bond (to Si)", "isotope": "69Ga", "quadrupole_coupling_size_MHz": 66.7, "highest_NQR_line_MHz": 34.3}, "Si": {"Vzz_1e21_V_per_m2": -0.181, "asymmetry": 0.0}, "S": {"Vzz_1e21_V_per_m2": 0.87, "asymmetry": 0.0, "isotope": "33S", "quadrupole_coupling_size_MHz": 1.46, "highest_NQR_line_MHz": 0.728}}}, "ground_state": {"method": "r²SCAN", "program": "dft", "energy_above_hull_meV_per_atom": 51, "magnetic_order": "none"}, "notes_on_the_results": {"notes": ["By Löwdin's projections, Ga's p orbital along the axis of Vzz holds 0.78 electrons, and the two across it 0.50 each on average. These counts move charge from anions to cations, so they compare only between sites with like neighbours, and to about 0.03 electron. In our tests such counts followed large changes of a gradient, but not always those of about 10%."]}, "run_times": {"this_property": ["r²SCAN single point with electric field gradients (8 atoms, 245 k-points): 7 s on 4 vCPUs (AMD EPYC).", "r²SCAN single point (8 atoms, 245 k-points): 7 s on 4 vCPUs (AMD EPYC).", "Together these used 56 vCPU-seconds."]}}